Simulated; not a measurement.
{"series": "H and F at the O vacancy of amorphous SiO₂ in a stack of amorphous SiO₂ on amorphous InGaZnO₄, by its depth at interface 1, amorphous InGaZnO₄ under amorphous SiO₂", "what_changes": "its depth, and with it the local bonds and strain, which differ from site to site", "about": "These values are gathered from the members' own records, and the series may have further members that aren't given here. A pair of members is compared in the methods that have both. The methods disagree on it if two put it in opposite orders, each by more than any stated margin, and it's otherwise too close to tell if one is within that margin. Signs are counted likewise. A percentage is null where the mean size is within the margin. Agreement between methods doesn't show that they're right.", "quantities": [{"quantity": "the binding energy against the free atoms or radicals, in eV, with the Fermi level at mid-gap in amorphous InGaZnO₄", "methods_and_checks": ["Plane-wave PAW DFT, with waves that fade out about a cutoff of 510 eV and end at 561, the one k-point (¼, ¼, ¼) and 0.01 eV of Gaussian smearing. The meta-GGA r²SCAN and the screened hybrid HSE06 each relaxed all the atoms, at a fixed lattice. The learned potential PET-MAD proposed the forms. Each defect is in its lowest held charge, and a group such as OH is whole unless a note says otherwise. A layer's band edges are calculated apart, in the same functional on a k-mesh, and lined up by the potential at its inner atoms. They are the bulk material's, and lack a thin layer's confinement, though a monolayer's are those of the lone sheet. A crystal's have r²SCAN's shift from spin–orbit coupling, which nothing else has, and a glass's lie in the tails of its bands. Against 10 measured activation energies of H₂'s reaction with dangling bonds and of the H's loss, with zero-point terms, HSE06 was 0.35 eV off on average (16% of their size). That missed our marks, but beat predicting no change between like cases. The others' mean misses were: HISS 0.36 eV (17%), r²SCAN 0.39 eV (18%). At the Si and Ge of a channel, its barriers counted from H₂ in the gas were on average 0.33 eV too low (21%), and its energies to free an H atom 0.48 eV too high (18%). Some of the measured barriers count from H₂ dissolved in the oxide, which could move that first error by 0.1 eV (6%) either way. Those are all in Si, SiGe, SiC or SiO₂, and no other material's, passivant's or step's energy was checked. r²SCAN's anharmonic X–H stretches were on average 2.6% from 12 measured ones, some of them on free surfaces. That failed our check, as it did no better between like cases than predicting no change. Against 10 measured levels of dangling bonds at Si and SiC under SiO₂, HSE06 was 0.58 eV off on average (28% of the gap). That failed our check, as it did no better between like cases than predicting no change. On Si its +1/0 levels were on average 0.31 eV too low (28%), and its 0/−1 levels 0.13 eV too high (12%). On SiC those of a C adatom over a second-layer C, which may not be the measured centre, were 2.01 eV too high (62%). Against 46 measured levels of main-group defects in bulk crystals, placed in the middle of such stacks' channels, HSE06 gave a value for 43, and was 0.13 eV off on average (7% of the gap). That missed our marks, but beat predicting no change between like cases. Against 24 measured levels of transition metals placed likewise, HSE06 was 0.18 eV off on average (13% of the gap). That passed our check. Against 9 measured levels in insulators, which are less surely assigned, HSE06 gave a value for 7, and was 0.54 eV off on average (8% of the insulator's calculated gap), mostly too low. That missed our marks, but beat predicting no change between like cases. Against 36 measured valence offsets at insulators, HSE06 was 0.73 eV off on average (36% of their size), mostly too low. That missed our marks, but beat predicting no change between like cases. HSE06's isotropic hyperfine couplings were a median of 22% from 9 measured ones. That missed our marks, but beat predicting no change between like cases. For amorphous SiO₂ on amorphous InGaZnO₄, the HSE06 barrier for holes from amorphous InGaZnO₄ into amorphous SiO₂, as a mean over its interfaces, is 0.81 eV (51%) under one laboratory's measurement."], "members": [{"member": "at a depth of -0.8 Å (O176, which was bonded to one Ga, one In and one Si)", "note": "At mid-gap HSE06 has the charge +2 when bare, and +2 with the passivant.", "HSE06": 8.03, "HISS": 7.97, "r²SCAN": 8.42}, {"member": "at a depth of 0.3 Å (O207, which was bonded to one In, one Si and one Zn)", "note": "At mid-gap HSE06 has the charge +2 when bare, and +2 with the passivant. Bare: In r²SCAN charge +2 lies 1.06 eV lower, by its relaxation alone, once the defect has moved to a site nearby, which isn't counted here. With the passivant: In charge +2 the atoms ended in different forms in HSE06 and r²SCAN, so part of their difference is one of structure.", "HSE06": 8.79, "HISS": 9.03, "r²SCAN": 9.16}, {"member": "at a depth of 1.6 Å (O105, which was bonded to two Si and one Zn)", "note": "At mid-gap HSE06 has the charge +2 when bare, and +2 with the passivant. Bare: In r²SCAN charge +1 lies 1.33 eV lower, by its relaxation alone, once the defect has moved to a site nearby, which isn't counted here. With the passivant: In HSE06 these atoms have left their sites in the clean stack, by up to 1.8 Å: in charge +2, In30. The energies and levels of such a charge include that rearrangement. With the passivant: In charge 0 the atoms ended in different forms in HSE06 and r²SCAN, so part of their difference is one of structure.", "HSE06": 8.48, "HISS": 8.7, "r²SCAN": 8.79}, {"member": "at a depth of 5.6 Å (O238, which was bonded to two Si)", "note": "At mid-gap HSE06 has the charge +2 when bare, and +2 with the passivant. "}]}, {"quantity": "the energy that passivation takes up, in eV, with atoms exchanged with their elements and the Fermi level at mid-gap in amorphous InGaZnO₄", "methods_and_checks": ["Plane-wave PAW DFT, with waves that fade out about a cutoff of 510 eV and end at 561, the one k-point (¼, ¼, ¼) and 0.01 eV of Gaussian smearing. The meta-GGA r²SCAN and the screened hybrid HSE06 each relaxed all the atoms, at a fixed lattice. The learned potential PET-MAD proposed the forms. Each defect is in its lowest held charge, and a group such as OH is whole unless a note says otherwise. A layer's band edges are calculated apart, in the same functional on a k-mesh, and lined up by the potential at its inner atoms. They are the bulk material's, and lack a thin layer's confinement, though a monolayer's are those of the lone sheet. A crystal's have r²SCAN's shift from spin–orbit coupling, which nothing else has, and a glass's lie in the tails of its bands. Against 10 measured activation energies of H₂'s reaction with dangling bonds and of the H's loss, with zero-point terms, HSE06 was 0.35 eV off on average (16% of their size). That missed our marks, but beat predicting no change between like cases. The others' mean misses were: HISS 0.36 eV (17%), r²SCAN 0.39 eV (18%). At the Si and Ge of a channel, its barriers counted from H₂ in the gas were on average 0.33 eV too low (21%), and its energies to free an H atom 0.48 eV too high (18%). Some of the measured barriers count from H₂ dissolved in the oxide, which could move that first error by 0.1 eV (6%) either way. Those are all in Si, SiGe, SiC or SiO₂, and no other material's, passivant's or step's energy was checked. r²SCAN's anharmonic X–H stretches were on average 2.6% from 12 measured ones, some of them on free surfaces. That failed our check, as it did no better between like cases than predicting no change. Against 10 measured levels of dangling bonds at Si and SiC under SiO₂, HSE06 was 0.58 eV off on average (28% of the gap). That failed our check, as it did no better between like cases than predicting no change. On Si its +1/0 levels were on average 0.31 eV too low (28%), and its 0/−1 levels 0.13 eV too high (12%). On SiC those of a C adatom over a second-layer C, which may not be the measured centre, were 2.01 eV too high (62%). Against 46 measured levels of main-group defects in bulk crystals, placed in the middle of such stacks' channels, HSE06 gave a value for 43, and was 0.13 eV off on average (7% of the gap). That missed our marks, but beat predicting no change between like cases. Against 24 measured levels of transition metals placed likewise, HSE06 was 0.18 eV off on average (13% of the gap). That passed our check. Against 9 measured levels in insulators, which are less surely assigned, HSE06 gave a value for 7, and was 0.54 eV off on average (8% of the insulator's calculated gap), mostly too low. That missed our marks, but beat predicting no change between like cases. Against 36 measured valence offsets at insulators, HSE06 was 0.73 eV off on average (36% of their size), mostly too low. That missed our marks, but beat predicting no change between like cases. HSE06's isotropic hyperfine couplings were a median of 22% from 9 measured ones. That missed our marks, but beat predicting no change between like cases. For amorphous SiO₂ on amorphous InGaZnO₄, the HSE06 barrier for holes from amorphous InGaZnO₄ into amorphous SiO₂, as a mean over its interfaces, is 0.81 eV (51%) under one laboratory's measurement."], "members": [{"member": "at a depth of -0.8 Å (O176, which was bonded to one Ga, one In and one Si)", "note": "At mid-gap HSE06 has the charge +2 when bare, and +2 with the passivant.", "HSE06": -4.98, "HISS": -5.06, "r²SCAN": -5.23}, {"member": "at a depth of 0.3 Å (O207, which was bonded to one In, one Si and one Zn)", "note": "At mid-gap HSE06 has the charge +2 when bare, and +2 with the passivant. Bare: In r²SCAN charge +2 lies 1.06 eV lower, by its relaxation alone, once the defect has moved to a site nearby, which isn't counted here. With the passivant: In charge +2 the atoms ended in different forms in HSE06 and r²SCAN, so part of their difference is one of structure.", "HSE06": -5.75, "HISS": -6.12, "r²SCAN": -5.97}, {"member": "at a depth of 1.6 Å (O105, which was bonded to two Si and one Zn)", "note": "At mid-gap HSE06 has the charge +2 when bare, and +2 with the passivant. Bare: In r²SCAN charge +1 lies 1.33 eV lower, by its relaxation alone, once the defect has moved to a site nearby, which isn't counted here. With the passivant: In HSE06 these atoms have left their sites in the clean stack, by up to 1.8 Å: in charge +2, In30. The energies and levels of such a charge include that rearrangement. With the passivant: In charge 0 the atoms ended in different forms in HSE06 and r²SCAN, so part of their difference is one of structure.", "HSE06": -5.44, "HISS": -5.79, "r²SCAN": -5.6}, {"member": "at a depth of 5.6 Å (O238, which was bonded to two Si)", "note": "At mid-gap HSE06 has the charge +2 when bare, and +2 with the passivant. "}]}, {"quantity": "the level +2/0 with the passivant, in eV over the valence edge of amorphous InGaZnO₄", "methods_and_checks": ["Plane-wave PAW DFT, with waves that fade out about a cutoff of 510 eV and end at 561, the one k-point (¼, ¼, ¼) and 0.01 eV of Gaussian smearing. The meta-GGA r²SCAN and the screened hybrid HSE06 each relaxed all the atoms, at a fixed lattice. The learned potential PET-MAD proposed the forms. Each defect is in its lowest held charge, and a group such as OH is whole unless a note says otherwise. A layer's band edges are calculated apart, in the same functional on a k-mesh, and lined up by the potential at its inner atoms. They are the bulk material's, and lack a thin layer's confinement, though a monolayer's are those of the lone sheet. A crystal's have r²SCAN's shift from spin–orbit coupling, which nothing else has, and a glass's lie in the tails of its bands. Against 10 measured activation energies of H₂'s reaction with dangling bonds and of the H's loss, with zero-point terms, HSE06 was 0.35 eV off on average (16% of their size). That missed our marks, but beat predicting no change between like cases. The others' mean misses were: HISS 0.36 eV (17%), r²SCAN 0.39 eV (18%). At the Si and Ge of a channel, its barriers counted from H₂ in the gas were on average 0.33 eV too low (21%), and its energies to free an H atom 0.48 eV too high (18%). Some of the measured barriers count from H₂ dissolved in the oxide, which could move that first error by 0.1 eV (6%) either way. Those are all in Si, SiGe, SiC or SiO₂, and no other material's, passivant's or step's energy was checked. r²SCAN's anharmonic X–H stretches were on average 2.6% from 12 measured ones, some of them on free surfaces. That failed our check, as it did no better between like cases than predicting no change. Against 10 measured levels of dangling bonds at Si and SiC under SiO₂, HSE06 was 0.58 eV off on average (28% of the gap). That failed our check, as it did no better between like cases than predicting no change. On Si its +1/0 levels were on average 0.31 eV too low (28%), and its 0/−1 levels 0.13 eV too high (12%). On SiC those of a C adatom over a second-layer C, which may not be the measured centre, were 2.01 eV too high (62%). Against 46 measured levels of main-group defects in bulk crystals, placed in the middle of such stacks' channels, HSE06 gave a value for 43, and was 0.13 eV off on average (7% of the gap). That missed our marks, but beat predicting no change between like cases. Against 24 measured levels of transition metals placed likewise, HSE06 was 0.18 eV off on average (13% of the gap). That passed our check. Against 9 measured levels in insulators, which are less surely assigned, HSE06 gave a value for 7, and was 0.54 eV off on average (8% of the insulator's calculated gap), mostly too low. That missed our marks, but beat predicting no change between like cases. Against 36 measured valence offsets at insulators, HSE06 was 0.73 eV off on average (36% of their size), mostly too low. That missed our marks, but beat predicting no change between like cases. HSE06's isotropic hyperfine couplings were a median of 22% from 9 measured ones. That missed our marks, but beat predicting no change between like cases. For amorphous SiO₂ on amorphous InGaZnO₄, the HSE06 barrier for holes from amorphous InGaZnO₄ into amorphous SiO₂, as a mean over its interfaces, is 0.81 eV (51%) under one laboratory's measurement."], "members": [{"member": "at a depth of 1.6 Å (O105, which was bonded to two Si and one Zn)", "note": "Bare: In r²SCAN charge +1 lies 1.33 eV lower, by its relaxation alone, once the defect has moved to a site nearby, which isn't counted here. With the passivant: In HSE06 these atoms have left their sites in the clean stack, by up to 1.8 Å: in charge +2, In30. The energies and levels of such a charge include that rearrangement. With the passivant: In charge 0 the atoms ended in different forms in HSE06 and r²SCAN, so part of their difference is one of structure.", "HSE06": 3.61, "HISS": 4.16, "TASK": 2.57, "r²SCAN": 2.61}, {"member": "at a depth of 5.6 Å (O238, which was bonded to two Si)", "HSE06": 3.53, "HISS": 4.11, "TASK": 2.58, "r²SCAN": 2.53}], "agreement": {"margin": 0.05, "HISS against HSE06": {"on_each_member's_sign": {"agree": 2, "disagree": 0}, "on_each_pair's_order": {"agree": 0, "disagree": 0, "too_close_to_tell": 1}, "mean_difference": 0.565, "mean_absolute_difference_as_percent_of_the_mean_size": 15.8, "mean_absolute_difference_in_changes_between_members_as_percent_of_their_mean_size": 37.5}, "TASK against HSE06": {"on_each_member's_sign": {"agree": 2, "disagree": 0}, "on_each_pair's_order": {"agree": 0, "disagree": 0, "too_close_to_tell": 1}, "mean_difference": -0.995, "mean_absolute_difference_as_percent_of_the_mean_size": 27.9, "mean_absolute_difference_in_changes_between_members_as_percent_of_their_mean_size": 112.5}, "r²SCAN against HSE06": {"on_each_member's_sign": {"agree": 2, "disagree": 0}, "on_each_pair's_order": {"agree": 1, "disagree": 0}, "mean_difference": -1.0, "mean_absolute_difference_as_percent_of_the_mean_size": 28.0, "mean_absolute_difference_in_changes_between_members_as_percent_of_their_mean_size": 0.0}}}]}